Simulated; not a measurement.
{"formula": "TaAsO4", "space_group": "C2/m", "property": "relaxed structure and formation energy", "method": {"name": "r²SCAN+rVV10", "program": "dft", "known_error": "On layered crystals in our tests, it missed measured formation enthalpies by 0.08 eV per atom and volumes by 1.9% on average. Its competing phases and elements may have used any of our builds. Put on one zero, their energies agreed within 0.13 meV per atom in nine of ten, but about one magnetic run in fifty ended in another state."}, "notes": ["A learned potential took the relaxation's first steps, and DFT finished it. No distortion of lower symmetry was looked for, except any that an order of spins or orbitals brings, so the crystal may be unstable against one.", "The values with spin–orbit coupling rest on a further run, with no atom moved. All the others leave it out.", "The hull is built from a list of measured and predicted phases of these elements, in the same method. Most of those were relaxed by a learned potential and then loosely by DFT, which in a few left the potential's cell as it was.", "In our tests the cohesive energies of 22 transition metals missed by 0.4 eV per atom on average, and a compound carries its elements' errors in proportion.", "A label such as O1 counts that element's sites, in the structure's order.", "The formation energy is relative to bcc Ta, grey As and O₂ molecules.", "In a wide-gap oxide of Ti, V, Nb, Ta, Mo or W, the gap in r²SCAN+rVV10 is typically 0 to 15% below the measured edge of absorption, by our tests."], "structure": {"cell": {"a": 7.962, "b": 6.381, "c": 6.88, "beta": 107.61}, "sites": [["Ta", "4i", 0.1964, 0, 0.0593], ["As", "4i", 0.3386, 0, 0.6836], ["O", "4i", 0.0103, 0, 0.1843], ["O", "4i", 0.4352, 0, 0.2608], ["O", "8j", 0.1935, 0.3135, 0.1295]], "relaxed_in": "r²SCAN+rVV10", "before_relaxation": {"source": "a calculated one from the Alexandria database", "space_group": "C2/m", "cell": {"a": 8.079, "b": 6.482, "c": 7.355, "beta": 106.04}, "sites": [["Ta", "4i", 0.1942, 0, 0.055], ["As", "4i", 0.349, 0, 0.7042], ["O", "4i", 0.0071, 0, 0.1728], ["O", "4i", 0.4257, 0, 0.2469], ["O", "8j", 0.191, 0.3136, 0.1204]]}}, "values": {"formation_energy_eV_per_atom": -2.326, "energy_above_hull_meV_per_atom": 43, "cohesive_energy_eV_per_atom": 6.13, "band_gap_eV": 3.75, "gap_is_direct": false, "least_direct_gap_eV": 3.79, "density_g_per_cm3": 6.38, "volume_Å3_per_atom": 13.88, "magnetic_order": "none", "formation_energy_with_spin_orbit_eV_per_atom": -2.322, "band_gap_with_spin_orbit_eV": 3.72, "least_direct_gap_with_spin_orbit_eV": 3.76, "dimensions_of_bonding": 2, "is_polar": false, "nearest_neighbours_Å": {"As–O": 1.72, "Ta–O": 1.93}, "neighbours": {"Ta": "7 O at 1.93 to 2.14 Å", "As": "3 O (1 at 1.72 and 2 at 1.83 Å) [distorted AsO₃ trigonal pyramid]", "O1": "2 Ta at 1.93 and 1.96 Å (100° apart)", "O2": "1 As at 1.72 Å and 1 Ta at 1.99 Å (As–O–Ta 150°)", "O3": "1 As at 1.83 Å and 2 Ta at 2.06 and 2.14 Å"}, "shortest_distances_of_other_pairs_Å": {"Ta–Ta": 2.98}, "lowest_mixture_of_other_formulas": [{"formula": "Ta2O5", "space_group": "C2/c", "share_of_atoms": 0.583, "formation_energy_eV_per_atom": -3.132, "structure_is_by_analogy": true}, {"formula": "As2O3", "space_group": "P2_1/c", "share_of_atoms": 0.417, "formation_energy_eV_per_atom": -1.299, "structure_is_from": "the Materials Project"}], "energy_above_that_mixture_meV_per_atom": 43}, "notes_on_the_results": {"notes": ["Through its 7 O, Ta shares edges with 3 Ta and 1 As, and corners with 3 As. Through its 3 O, As shares an edge with 1 Ta, and corners with 3 Ta.", "The strongest bonds, judged by their lengths, form layers, and the shortest contact between those is O–O at 3.14 Å.", "Another structure of this formula, one built by analogy with a form of BiTaO₄, in space group P-1, lies 18 meV per atom below the crystal. That structure has a formation energy of −2.344 eV per atom and 13.3 Å³ per atom, and is listed with 24 atoms in its primitive cell. On its own mesh of k-points, that structure's gap is 3.1 eV in r²SCAN+rVV10.", "No moments survive from a start with parallel spins.", "The band gap is indirect, from a point near k = (0.52, 0, −0.16) to a point near k = (0.79, 0.11, −0.3). At their nearest, the two edges' k-points lie 0.25 Å⁻¹ apart. The least direct gap lies at a point near k = (0.6, 0.03, −0.18). Here k is in the reciprocal axes of the conventional cell."]}, "run_times": {"relaxation_and_ground_state": ["The learned potential PET-MAD, first guess at the structure, which DFT may not use (12 atoms): 11 s on 4 vCPUs (AMD EPYC).", "r²SCAN+rVV10 single point, 2 runs (12 atoms): 6 s (45 k-points) and 8 s (48 k-points, spin-polarised) on 4 vCPUs (AMD EPYC).", "r²SCAN+rVV10 relaxation, 3 runs (12 atoms): from 5 s (60 k-points, 2 steps) to 9 s (48 k-points, 10 steps) on 16 vCPUs (AMD EPYC), summing to 22 s.", "r²SCAN+rVV10 single point with band energies, 2 runs (12 atoms, 60 k-points): 6 s (bands at 64 k-points) and 8 s (bands at 115 k-points) on 16 vCPUs (AMD EPYC).", "r²SCAN+rVV10 single point with band energies (12 atoms, 60 k-points, bands at 30 k-points): 8 s on 4 vCPUs (AMD EPYC).", "r²SCAN+rVV10+SOC single point with band energies (12 atoms, 45 k-points, bands at 14 k-points): 9 s on 16 vCPUs (AMD EPYC).", "Together these used 14 vCPU-minutes."]}}